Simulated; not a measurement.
{"formula": "Sc2Ni3IrGe4", "space_group": "P-4m2", "property": "relaxed structure and formation energy", "method": {"name": "r²SCAN", "program": "dft", "known_error": "On alloys and other crystals with few anions or none in our tests, it missed measured formation enthalpies by 0.05 eV per atom and volumes by 1.5% on average. Its competing phases and elements may have used any of our builds. Put on one zero, their energies agreed within 0.13 meV per atom in nine of ten, but about one magnetic run in fifty ended in another state."}, "notes": ["A learned potential took the relaxation's first steps, and DFT finished it. No distortion of lower symmetry was looked for, except any that an order of spins or orbitals brings, so the crystal may be unstable against one.", "The values with spin–orbit coupling rest on a further run, with no atom moved. All the others leave it out.", "The hull is built from a list of measured and predicted phases of these elements, in the same method. Most of those were relaxed by a learned potential and then loosely by DFT, which in a few left the potential's cell as it was.", "In our tests the cohesive energies of 22 transition metals missed by 0.4 eV per atom on average, and a compound carries its elements' errors in proportion.", "The states at the Fermi level are averaged over about 0.1 eV.", "A label such as Ni1 counts that element's sites, in the structure's order.", "The formation energy is relative to hcp Sc (ferromagnetic in r²SCAN, unlike the real metal; the moments lower that metal by about 40 meV per Sc atom), ferromagnetic fcc Ni, fcc Ir and diamond Ge.", "Our list of phases has no other structure of this formula, so none was compared."], "values": {"formation_energy_eV_per_atom": -0.628, "energy_above_hull_meV_per_atom": 55, "cohesive_energy_eV_per_atom": 5.09, "band_gap_eV": 0.0, "states_at_fermi_level_per_eV_per_atom": 0.42, "unenhanced_sommerfeld_coefficient_mJ_per_K2_per_mol_of_atoms": 0.98, "density_g_per_cm3": 8.2, "volume_Å3_per_atom": 15.16, "magnetic_order": "none", "formation_energy_with_spin_orbit_eV_per_atom": -0.626, "band_gap_with_spin_orbit_eV": 0.0, "states_at_fermi_level_with_spin_orbit_per_eV_per_atom": 0.42, "dimensions_of_bonding": 3, "is_polar": false, "nearest_neighbours_Å": {"Ni–Ge": 2.25, "Ir–Ge": 2.43, "Sc–Ge": 2.96}, "neighbours": {"Sc": "8 Ge (4 at 2.96 and 4 at 3.14 Å), 6 Ni (4 at 2.99 and 2 at 3.20 Å) and 2 Ir at 3.20 Å", "Ni1": "4 Ge at 2.43 Å, 4 Ir at 2.76 Å and 4 Sc at 3.20 Å [distorted cuboctahedron]", "Ni2": "5 Ge (1 at 2.25 and 4 at 2.34 Å) and 4 Sc at 2.99 Å", "Ir": "4 Ge at 2.43 Å, 4 Ni at 2.76 Å and 4 Sc at 3.20 Å [distorted cuboctahedron]", "Ge1 and Ge2": "4 Ni at 2.34 Å, 4 Ge at 2.76 Å and 4 Sc at 3.14 Å [distorted cuboctahedron]", "Ge3": "3 Ni (1 at 2.25 and 2 at 2.43 Å), 2 Ir at 2.43 Å and 4 Sc at 2.96 Å"}, "shortest_distances_of_other_pairs_Å": {"Ni–Ni": 3.78, "Sc–Sc": 3.9, "Ir–Ir": 3.9}, "lowest_mixture_of_other_formulas": [{"formula": "Sc3Ni4Ge4", "space_group": "Immm", "share_of_atoms": 0.524, "formation_energy_eV_per_atom": -0.764, "structure_is_from": "the Materials Project"}, {"formula": "Sc4Ir7Ge6", "space_group": "Im-3m", "share_of_atoms": 0.243, "formation_energy_eV_per_atom": -0.927, "structure_is_from": "the Materials Project"}, {"formula": "NiGe", "space_group": "Pnma", "share_of_atoms": 0.219, "formation_energy_eV_per_atom": -0.263, "structure_is_from": "the Materials Project"}, {"formula": "Ge", "share_of_atoms": 0.014}], "energy_above_that_mixture_meV_per_atom": 55}, "structure": {"cell": {"a": 3.897, "c": 9.983}, "sites": [["Sc", "2g", 0, 0.5, 0.2539], ["Ni", "1a", 0, 0, 0], ["Ni", "2g", 0, 0.5, 0.6299], ["Ir", "1b", 0.5, 0.5, 0], ["Ge", "1c", 0.5, 0.5, 0.5], ["Ge", "1d", 0, 0, 0.5], ["Ge", "2g", 0, 0.5, 0.8552]], "relaxed_in": "r²SCAN", "before_relaxation": {"source": "a guess, made by putting other elements into a known structure and scaling its cell", "space_group": "P-4m2", "cell": {"a": 3.952, "c": 9.907}, "sites": [["Sc", "2g", 0, 0.5, 0.2595], ["Ni", "1a", 0, 0, 0], ["Ni", "2g", 0, 0.5, 0.6272], ["Ir", "1b", 0.5, 0.5, 0], ["Ge", "1c", 0.5, 0.5, 0.5], ["Ge", "1d", 0, 0, 0.5], ["Ge", "2g", 0, 0.5, 0.8569]]}}, "notes_on_the_results": {"notes": ["No lower state came from starting with parallel or opposed spins."]}, "run_times": {"relaxation_and_ground_state": ["The learned potential PET-OMat, first guess at the structure, which DFT may not use (10 atoms): 9 s on 4 vCPUs (AMD EPYC).", "r²SCAN single point, 9 runs: from 11 s (10 atoms, 200 k-points, light settings) to 48 s (20 atoms, 100 k-points, spin-polarised, light settings) on 4 vCPUs (AMD EPYC), summing to 3.8 min.", "r²SCAN single point (20 atoms, 128 k-points, spin-polarised, light settings): 25 s on 16 vCPUs (AMD EPYC).", "r²SCAN relaxation (10 atoms, 256 k-points, 5 steps): 33 s on 4 vCPUs (AMD EPYC).", "r²SCAN relaxation (10 atoms, 588 k-points, 4 steps): 17 s on 16 vCPUs (AMD EPYC).", "r²SCAN single point with band energies (10 atoms, 294 k-points, bands at 156 k-points): 11 s on 16 vCPUs (AMD EPYC).", "r²SCAN single point with density of states (10 atoms, 128 k-points, 1,024-point k-mesh for the density of states): 26 s on 4 vCPUs (AMD EPYC).", "r²SCAN+SOC single point with density of states (10 atoms, 128 k-points, 1,024-point k-mesh for the density of states): 30 s on 16 vCPUs (AMD EPYC).", "Together these used 42 vCPU-minutes."]}}